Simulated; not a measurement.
{"formula": "MoCr2Ge", "space_group": "P4_2/mmc", "property": "plasma frequency and Fermi velocity", "method": {"name": "r²SCAN", "program": "The DFT code and BoltzTraP2 26.3.1", "known_error": "In our tests on 28 metals, its plasma frequencies missed the measured ones by 13% in the median and were mostly too high, most of all in the magnets Fe and FeSn, at 1.7 and 2.6 times the measured."}, "notes": ["BoltzTraP2 interpolated the bands from 285 irreducible k-points. The sums over the Fermi surface are at 300 K, without spin–orbit coupling, averaged over magnetic domains. The plasma frequency is Drude's, unscreened. All electrons are taken to have one mean free path λ, which isn't calculated. Correlations that make electrons heavier are left out.", "These are the figures of the magnetic order that is given, and can change much with that order.", "The remaining notes are on the crystal's structure and ground state.", "r²SCAN puts the magnetic metals Cr, Fe and Co too low in energy beside many of their compounds, so one that has been made can seem unstable, most of all where that element is among its competing phases.", "r²SCAN can give a metal moments that are too large, or that the real one lacks, and can choose the wrong order."], "caution": "The crystal's structure or ground state is in some doubt; see the notes after the results.", "structure": {"cell": {"a": 4.756, "c": 4.91}, "sites": [["Mo", "2e", 0, 0, 0.25], ["Cr", "4k", 0.2548, 0.5, 0.5], ["Ge", "2c", 0, 0.5, 0]], "relaxed_in": "r²SCAN", "starting_structure": "a calculated one from the Open Quantum Materials Database"}, "values": {"plasma_frequency_eV": 3.74, "rms_fermi_velocity_1e5_m_per_s": 3.5, "resistivity_times_mean_free_path_1e-16_ohm_m2": 13.6, "lowest_plasma_frequency_eV": 3.09, "highest_plasma_frequency_eV": 4.77, "resistivity_times_mean_free_path_along_best_axis_1e-16_ohm_m2": 9.43, "resistivity_times_mean_free_path_along_worst_axis_1e-16_ohm_m2": 17.6}, "ground_state": {"method": "r²SCAN", "program": "dft", "energy_above_hull_meV_per_atom": 76, "magnetic_order": "antiferromagnetic"}, "notes_on_the_results": {"notes": ["The plasma frequency is 3.09 eV in the ab plane and 4.77 along c, with a root mean square of 3.74. On their own k-mesh, these sums have 0.60 states per eV and atom at the Fermi level.", "The resistivity times λ is 17.6 × 10⁻¹⁶ Ω m² in the ab plane and 9.43 along c, with a harmonic mean of 13.6.", "The remaining notes are on the crystal's structure and ground state.", "In its magnetic order, a distortion strains the crystal by up to 0.2%, which is averaged out in the structure that is given."]}, "run_times": {"this_property": ["r²SCAN single point with band energies, 3 runs (8 atoms, 864 k-points, spin-polarised): from 27 s (bands at 123 k-points) to 56 s (bands at 320 k-points) on 16 vCPUs (Intel Xeon), summing to 2.1 min.", "BoltzTraP2, band interpolation and Boltzmann transport, 2 runs (8 atoms, 12 bands): 5 s (285 irreducible k-points) and 6 s (123 irreducible k-points) on 4 vCPUs (AMD EPYC).", "Together these used 34 vCPU-minutes."]}}